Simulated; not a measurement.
{"formula": "SrAlH5", "space_group": "Pbcm", "property": "band gap", "method": {"name": "HSE06, without phonons or spin–orbit coupling, but for the values that name the coupling", "program": "dft", "known_error": "In our tests on 150 semiconductors to which it gave 1 to 4 eV, HSE06 missed the measured gap by 0.3 eV on average, and was up to about 1 eV too narrow in ionic ones."}, "notes": ["HSE06's band edges were sought on its k-mesh, at points where the ground state's bands lie at or near their edges, and where its own levels pointed to a narrower gap. So a place that symmetry doesn't fix is usually taken from those bands, and is only rough.", "Coordinates of k are in the reciprocal axes of the conventional cell.", "The remaining notes are on the crystal's structure and ground state.", "A real form can lie above another if it is made at high pressure or temperature. DFT can also misrank two forms, as r²SCAN puts rutile above anatase, and hcp Co above bcc."], "structure": {"cell": {"a": 4.633, "b": 12.482, "c": 5.023}, "sites": [["Sr", "4d", 0.2227, 0.0966, 0.25], ["Al", "4d", 0.2212, 0.8358, 0.25], ["H", "4c", 0.9527, 0.25, 0], ["H", "4d", 0.0993, 0.4077, 0.25], ["H", "4d", 0.4871, 0.2617, 0.25], ["H", "8e", 0.3185, 0.5785, 0.5022]], "relaxed_in": "r²SCAN", "starting_structure": "a measured one, of the deuterated compound, from the Crystallography Open Database"}, "values": {"band_gap_eV": 3.85, "gap_type": "indirect", "valence_top_at": "Γ", "conduction_bottom_at": "zone-boundary point k = (0.5, 0, 0)", "least_direct_gap_eV": 4.37, "least_direct_gap_at": "near k = (0.5, 0, 0.06)", "band_gap_with_spin_orbit_eV": 3.85}, "ground_state": {"method": "r²SCAN", "program": "dft", "energy_above_hull_meV_per_atom": 8, "band_gap_eV": 3.4, "magnetic_order": "none"}, "notes_on_the_results": {"notes": ["Spin–orbit coupling doesn't change the gap in r²SCAN on this structure, and so is taken not to change HSE06's.", "The remaining notes are on the crystal's structure and ground state.", "The crystal lies 8 meV per atom above another structure of this formula, one from the Materials Project in space group P2_12_12_1."]}, "run_times": {"this_property": ["HSE06 single point with band energies (28 atoms, 18 k-points, bands at 8 k-points): 19 s on 16 vCPUs (AMD EPYC).", "r²SCAN+SOC single point with band energies (28 atoms, 32 k-points, with a search for the band edges over many further k-points): 13 s on 16 vCPUs (AMD EPYC).", "Together these used 8.5 vCPU-minutes.", "Of these, the runs added for a study of the band edges with spin–orbit coupling (methods run: r²SCAN+SOC) used 3.5 vCPU-minutes.", "A calculation may also rest on runs that weren't added for it."]}}